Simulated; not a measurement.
{"formula": "Ba2TaO4", "space_group": "I4/mmm", "property": "surface energy and work function", "of": {"face": "(0 0 1)", "termination": "BaO, with TaO2 at 2.01 Å beneath it as cut"}, "method": {"name": "r²SCAN on a slab", "program": "dft", "known_error": "In our r²SCAN tests, work functions were 0.2 eV too low on average and up to 0.7 (37 faces of 16 crystals), and five elements' mean surface energies within 21% of measurement; compounds' are untested."}, "notes": ["Those differ slightly, which adds to the error of any difference between the runs, and can by itself fail a check.", "The surface stress is rough: in our test on one face of a metal, it went from 0.8 to 1.9 N/m with the mesh and the thickness.", "The cut breaks 12.0 Ba–O (2.69 Å) bonds per nm², for the two new faces together.", "The slab is bare and stoichiometric. A learned potential (PET-OMat) chose its cut and starting positions, from which r²SCAN relaxed it. A reconstruction may have been missed, and no other thickness was tried.", "The values leave out spin–orbit coupling."], "caution": "Some of these results are doubtful; see the notes after them.", "values": {"surface_energy_J_per_m2": 0.39, "work_function_eV": null, "tensile_surface_stress_averaged_over_directions_N_per_m": 1.2, "outer_atoms_move_out_from_slab_middle_A": {"Ba": 0.05, "O": -0.06}}, "structure": {"cell": {"a": 4.086, "c": 13.428}, "sites": [["Ba", "4e", 0, 0, 0.3507], ["Ta", "2a", 0, 0, 0], ["O", "4c", 0, 0.5, 0], ["O", "4e", 0, 0, 0.1507]], "relaxed_in": "r²SCAN", "starting_structure": "a calculated one from the Alexandria database", "slab": {"atoms": 14, "thickness_A": 13.4, "surface_cell": {"a": 4.09, "b": 4.09, "gamma": 90.0}}}, "ground_state": {"method": "r²SCAN", "program": "dft", "energy_above_hull_meV_per_atom": 37, "magnetic_order": "none"}, "notes_on_the_results": {"notes": ["The slab holds its electrons so weakly that some spill across the vacuum. So its levels are unreliable, and aren't given as values.", "The atoms of so soft a crystal can stay where the learned potential left them, with forces under the limit, so the outer atoms' moves are unsure."]}, "run_times": {"this_property": ["The learned potential PET-OMat, first guess at the structure, which DFT may not use (7 atoms): 6 s on 4 vCPUs (AMD EPYC).", "The learned potential PET-OMat, screening and relaxations of candidate slabs, 3 runs (at most 112 atoms): from 2.6 min (1 face) to 3.8 min (13 faces) on 16 vCPUs, summing to 9.4 min.", "r²SCAN relaxation in a fixed cell (14 atoms, 81 k-points, cell with vacuum, 6 steps): 18 s on 4 vCPUs (Intel Xeon 6975P-C).", "r²SCAN single point (14 atoms, 196 k-points, cell with vacuum): 38 s on 4 vCPUs (Intel Xeon 6975P-C).", "r²SCAN single point (7 atoms, 1,960 k-points): 25 s on 4 vCPUs (AMD EPYC 9R45).", "r²SCAN relaxation in a fixed cell (28 atoms, 45 k-points, cell with vacuum, 10 steps): 4.8 min on 4 vCPUs (AMD EPYC 9R45).", "r²SCAN relaxation in a fixed cell, 3 runs (cell with vacuum): from 62 s (56 atoms, 27 k-points, 8 steps) to 64 s (56 atoms, 18 k-points, 7 steps) on 16 vCPUs (AMD EPYC), summing to 3.1 min.", "r²SCAN single point (28 atoms, 112 k-points, cell with vacuum): 5 s on one H100 GPU.", "r²SCAN single point, 3 runs: from 74 s (7 atoms, 1,848 k-points) to 1.7 min (14 atoms, 952 k-points) on 4 vCPUs, summing to 4.6 min.", "r²SCAN single point, 4 runs: from 23 s (14 atoms, 924 k-points) to 98 s (56 atoms, 56 k-points, cell with vacuum) on 16 vCPUs (AMD EPYC), summing to 4.3 min.", "Together these used 5.2 vCPU-hours and 5 s of an H100.", "These runs were for 5 cuts of its faces together."]}}